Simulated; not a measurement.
{"formula": "Sr5AuAs2O", "space_group": "Cmc2_1", "property": "relaxed structure and formation energy", "method": {"name": "r²SCAN+rVV10", "program": "dft"}, "notes": ["A learned potential took the relaxation's first steps, and DFT finished it. No distortion of lower symmetry was looked for, except any that an order of spins or orbitals brings, so the crystal may be unstable against one.", "The values with spin–orbit coupling rest on a further run, with no atom moved and the spins started along c. All the others leave it out.", "The hull is built from a list of measured and predicted phases of these elements, in the same method. Most of those were relaxed by a learned potential and then loosely by DFT, which in a few left the potential's cell as it was.", "In our tests the cohesive energies of 22 transition metals missed by 0.4 eV per atom on average, and a compound carries its elements' errors in proportion.", "The states at the Fermi level are averaged over about 0.1 eV.", "A label such as Sr1 counts that element's sites, in the structure's order.", "The formation energy is relative to fcc Sr (ferromagnetic in r²SCAN+rVV10, unlike the real metal; the moments lower that metal by about 8 meV per Sr atom), fcc Au, grey As and O₂ molecules.", "Our list of phases has no other structure of this formula, so none was compared."], "caution": "Some of these results are doubtful; see the notes after them.", "structure": {"cell": {"a": 4.761, "b": 17.651, "c": 11.724}, "sites": [["Sr", "4a", 0, 0.0009, 0], ["Sr", "4a", 0, 0.2585, 0.2442], ["Sr", "4a", 0, 0.3584, 0.5522], ["Sr", "4a", 0, 0.3593, 0.9325], ["Sr", "4a", 0, 0.4605, 0.2668], ["Au", "4a", 0, 0.1566, 0.625], ["As", "4a", 0, 0.0856, 0.2435], ["As", "4a", 0, 0.172, 0.879], ["O", "4a", 0, 0.4914, 0.4694]], "relaxed_in": "r²SCAN+rVV10", "before_relaxation": {"source": "a calculated one from the Alexandria database", "space_group": "Cmc2_1", "cell": {"a": 4.826, "b": 17.936, "c": 11.843}, "sites": [["Sr", "4a", 0, 0.0029, 0], ["Sr", "4a", 0, 0.2582, 0.2457], ["Sr", "4a", 0, 0.3581, 0.5531], ["Sr", "4a", 0, 0.36, 0.9352], ["Sr", "4a", 0, 0.4611, 0.2669], ["Au", "4a", 0, 0.1527, 0.6293], ["As", "4a", 0, 0.0857, 0.2453], ["As", "4a", 0, 0.176, 0.8843], ["O", "4a", 0, 0.4888, 0.4693]]}}, "values": {"formation_energy_eV_per_atom": -1.529, "energy_above_hull_meV_per_atom": 109, "cohesive_energy_eV_per_atom": 4.03, "band_gap_eV": 0.0, "states_at_fermi_level_per_eV_per_atom": 0.32, "unenhanced_sommerfeld_coefficient_mJ_per_K2_per_mol_of_atoms": 0.74, "density_g_per_cm3": 5.4, "volume_Å3_per_atom": 27.37, "magnetic_order": "ferromagnetic", "kind_of_order_is_decided_in_this_method": false, "net_moment_μB_per_formula_unit": 0.41, "formation_energy_with_spin_orbit_eV_per_atom": -1.53, "band_gap_with_spin_orbit_eV": 0.0, "dimensions_of_bonding": 3, "is_polar": true, "nearest_neighbours_Å": {"Sr–O": 2.41, "Au–As": 2.99, "Sr–As": 3.05}, "neighbours": {"Sr1": "2 O at 2.41 Å (162° apart), 1 Au at 3.14 Å and 3 As (1 at 3.22, 1 at 3.34 and 1 at 3.37 Å)", "Sr2": "3 As (1 at 3.05 and 2 at 3.11 Å) and 2 Au at 3.14 Å", "Sr3": "1 O at 2.54 Å, 4 As (2 at 3.17 and 2 at 3.42 Å), 2 Sr at 3.49 Å and 1 Au at 3.66 Å", "Sr4": "1 O at 2.67 Å, 2 Au at 3.29 Å and 3 As (1 at 3.37 and 2 at 3.39 Å)", "Sr5": "1 O at 2.44 Å, 4 As (2 at 3.26 and 2 at 3.59 Å), 2 Au at 3.56 Å and 1 Sr at 3.58 Å [1 more O at 3.59 Å]", "Au": "1 As at 2.99 Å and 8 Sr at 3.14 to 3.66 Å", "As1": "9 Sr at 3.05 to 3.42 Å", "As2": "1 Au at 2.99 Å and 8 Sr at 3.11 to 3.59 Å", "O": "5 Sr at 2.41 to 2.67 Å [OSr₅ square pyramid]"}, "lowest_mixture_of_other_formulas": [{"formula": "Sr4As2O", "space_group": "I4/mmm", "share_of_atoms": 0.778, "formation_energy_eV_per_atom": -1.882, "structure_is_from": "the Materials Project"}, {"formula": "SrAu", "space_group": "P2_1/m", "share_of_atoms": 0.222, "formation_energy_eV_per_atom": -0.783, "structure_is_from": "the Materials Project"}], "energy_above_that_mixture_meV_per_atom": 109}, "notes_on_the_results": {"notes": ["Through its 3 to 4 As and 0 to 2 O, each Sr shares faces with 0 to 4 Sr, edges with 2 to 5 Sr, and corners with 14 to 15 Sr (Sr–As/O–Sr 73 to 167°). That count leaves out Au.", "The magnetic order is undecided, since no order with opposed spins was tried. DFT often gives a metal weak moments that the real one lacks, so this one's may not be real.", "Its states at the Fermi level have no value with spin–orbit coupling, since the ground state and the further runs with it and without it don't all have the same net moment, which may or may not be the coupling's doing."], "on_the_method": {"known_error": "On compounds with a large volume per atom in our tests, it missed measured formation enthalpies by 0.06 eV per atom and volumes by 1.7% on average. Its competing phases and elements may have used any of our builds. Put on one zero, their energies agreed within 0.13 meV per atom in nine of ten, but about one magnetic run in fifty ended in another state."}}, "run_times": {"relaxation_and_ground_state": ["The learned potential PET-MAD, first guess at the structure, which DFT may not use (18 atoms): 13 s on 4 vCPUs (Intel Xeon).", "r²SCAN+rVV10 single point (18 atoms, 24 k-points, spin-polarised): 47 s on 4 vCPUs (Intel Xeon).", "r²SCAN+rVV10 single point, 4 runs (18 atoms): from 15 s (81 k-points, light settings) to 2.1 min (270 k-points, spin-polarised) on 16 vCPUs (Intel Xeon), summing to 3.2 min.", "r²SCAN+rVV10 relaxation (18 atoms, 96 k-points, spin-polarised, 6 steps): 1.7 min on 16 vCPUs (Intel Xeon).", "r²SCAN+rVV10 single point with band energies, 3 runs (18 atoms, 270 k-points, spin-polarised): from 2.3 min (bands at 33 k-points) to 3.5 min (bands at 118 k-points) on 16 vCPUs (Intel Xeon), summing to 8.6 min.", "r²SCAN+rVV10 single point with density of states (18 atoms, 48 k-points, 384-point k-mesh for the density of states, spin-polarised): 71 s on 16 vCPUs (Intel Xeon).", "r²SCAN+rVV10+SOC single point with density of states (18 atoms, 48 k-points, 384-point k-mesh for the density of states): 2.1 min on 16 vCPUs (Intel Xeon).", "Together these used 4.5 vCPU-hours."]}}